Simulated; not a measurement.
{"formula": "Ca6Sb2AsP", "space_group": "P2_1/c", "property": "band gap", "method": {"name": "HSE06, without phonons or spin–orbit coupling, but for the values that name the coupling", "program": "dft", "known_error": "In our tests on 150 semiconductors to which it gave 1 to 4 eV, HSE06 missed the measured gap by 0.3 eV on average, and was up to about 1 eV too narrow in ionic ones."}, "notes": ["The change that spin–orbit coupling makes to the gap is from HSE06 made self-consistent with it.", "In our tests on 16 gaps under 4 eV, HSE06 with the coupling was 0.2 eV narrower than measured on average, and it can be 1 eV narrower in an ionic crystal."], "values": {"band_gap_eV": 1.69, "gap_type": "direct", "valence_top_at": "Γ", "conduction_bottom_at": "Γ", "least_direct_gap_eV": 1.69, "band_gap_with_spin_orbit_eV": 1.61, "least_direct_gap_with_spin_orbit_eV": 1.61}, "structure": {"cell": {"a": 7.446, "b": 7.862, "c": 12.933, "beta": 125.13}, "sites": [["Ca", "4e", 0.1357, 0.1926, 0.4413], ["Ca", "4e", 0.251, 0.6976, 0.4402], ["Ca", "4e", 0.3712, 0.0525, 0.2526], ["Sb", "4e", 0.2296, 0.0696, 0.7498], ["As", "2a", 0, 0, 0], ["P", "2d", 0.5, 0, 0.5]], "relaxed_in": "r²SCAN+rVV10", "starting_structure": "a calculated one from the Alexandria database"}, "ground_state": {"method": "r²SCAN+rVV10", "program": "dft", "energy_above_hull_meV_per_atom": 13, "band_gap_eV": 1.44, "band_gap_with_spin_orbit_eV": 1.37, "magnetic_order": "none"}, "run_times": {"this_property": ["HSE06 single point with band energies (20 atoms, 24 k-points, bands at 4 k-points): 47 s on 32 vCPUs (AMD EPYC).", "HSE06 single point (20 atoms, 8 k-points): 22 s on 16 vCPUs (AMD EPYC).", "HSE06+SOC single point (20 atoms, 8 k-points): 81 s on 32 vCPUs (AMD EPYC).", "Together these used 74 vCPU-minutes."]}}